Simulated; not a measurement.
{"formula": "CsKLiI3", "space_group": "Cmcm", "property": "spin–orbit splittings at the band edges", "method": {"name": "r²SCAN with spin–orbit coupling", "program": "dft", "known_error": "In our tests on 11 semiconductors with no atom heavier than tellurium, r²SCAN's split-off energies were typically 5% under the measured ones (in Carrier and Wei, arXiv:cond-mat/0403409), while its gaps are usually too narrow, and its spin splittings have had only one test against measurement (Sakano et al., arXiv:1205.3005)."}, "notes": ["The bands, and so the gap, were made self-consistent with spin–orbit coupling, with no atom moved.", "The crystal has an inversion, which with time reversal keeps every level twofold, so no band's spins are split.", "The remaining notes are on the crystal's structure and ground state.", "The gap of a halide in r²SCAN+rVV10 is typically 25 to 35% too narrow, by our tests.", "With spin–orbit coupling a gap in r²SCAN+rVV10 is usually too narrow, so it needn't be nearer the real one than the gap without."], "values": {"r²SCAN_gap_without_the_coupling_eV": 4.64, "r²SCAN_gap_with_the_coupling_eV": 4.35, "valence_top_at": "Γ", "conduction_bottom_at": "Γ", "valence_spin_splitting_meV": 0, "valence_spin_splitting_coefficient_α_eV_Å": 0, "conduction_spin_splitting_meV": 0, "conduction_spin_splitting_coefficient_α_eV_Å": 0}, "structure": {"cell": {"a": 4.886, "b": 16.067, "c": 12.97}, "sites": [["Cs", "4c", 0, 0.261, 0.25], ["K", "4a", 0, 0, 0], ["Li", "4c", 0, 0.5446, 0.25], ["I", "4c", 0, 0.9471, 0.25], ["I", "8f", 0, 0.3596, 0.5747]], "relaxed_in": "r²SCAN+rVV10", "starting_structure": "a calculated one from the Alexandria database"}, "ground_state": {"method": "r²SCAN+rVV10", "program": "dft", "energy_above_hull_meV_per_atom": 16, "magnetic_order": "none"}, "notes_on_the_results": {"notes": ["Without the coupling, neither edge is a threefold level that lies clear of the other bands, so no split-off energy is given."]}, "run_times": {"this_property": ["r²SCAN single point, 2 runs (12 atoms): 15 s (24 k-points) and 29 s (96 k-points) on 4 vCPUs (Intel Xeon).", "r²SCAN single point with band energies (12 atoms, 24 k-points, bands at 48 k-points): 16 s on 16 vCPUs (Intel Xeon).", "r²SCAN single point with band energies (12 atoms, 24 k-points, bands at 4 k-points): 17 s on 4 vCPUs (Intel Xeon).", "r²SCAN+SOC single point with band energies (12 atoms, 24 k-points, with a search for the band edges over many further k-points): 20 s on 16 vCPUs (Intel Xeon).", "Together these used 14 vCPU-minutes."]}}